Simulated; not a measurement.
{"subject": "GaP with Ge on 6.25% of the Ga sites (1.5×10²¹ cm⁻³)", "series": ["Dopants on 6.25% of the Ga sites of GaP (1.5×10²¹ cm⁻³)", "Ge on Ga in GaP"], "host": {"name": "GaP", "space_group": "F-43m", "conventional_vectors_ang": {"a": [5.452, 0.0, 0.0], "b": [0.0, 5.452, 0.0], "c": [0.0, 0.0, 5.452]}, "about": "Its lattice was relaxed beforehand in our DFT code, with r²SCAN.", "conduction_edge_at": "0.86 of the way from Γ to X", "valence_edge_at": "Γ"}, "cell": {"about": "One neutral dopant in a periodic cell with the undoped lattice, so the dopants form an ordered array, all of them substitutional, with no pairs, clusters or compensating defects. It doesn't show whether so much can be dissolved, or how much of it would be active in a real sample. In particular, one neutral dopant can't form a negative DX centre by taking another's electron.", "formula": "Ga15P16Ge", "nearest_dopants_apart_ang": 9.4, "vectors_ang": [[-5.452, 5.452, 5.452], [5.452, -5.452, 5.452], [5.452, 5.452, -5.452]]}, "structure": {"method": "r²SCAN in VASP 6.6.1 (our patched build), on a k-mesh of 3×3×3, through Γ, with our own optimiser. PBEsol first relaxed 6 starts with no symmetry in a cell of 64 atoms: the dopant on its site, with its neighbours moved out or in, with a bond broken in either of two ways, and shaken. r²SCAN then relaxed the lowest few there, each with the symmetry that it nearly had, and the best once more with no symmetry and a bond stretched. The lowest, and up to three others that might be lower at this concentration, were then relaxed in this cell. A form with less symmetry is taken only if it's lower by about 0.03 eV. In r²SCAN, a dopant whose valence differs from the replaced atom's began with a moment, and unless one is given lost it, or was lower without it. A hybrid's own relaxation, which wasn't run, might trap a carrier that this leaves free.", "site": "Ga site, beside 4 P", "point_group": "-43m", "keeps_the_site's_symmetry": true, "dopant's_move_ang": 0.0, "bonds_ang": ["P 2.392", "P 2.392", "P 2.392", "P 2.392"], "the_replaced_atom's_bonds_ang": ["P 2.361", "P 2.361", "P 2.361", "P 2.361"], "atoms_near_the_dopant_ang": ["Ge 0.000 0.000 0.000", "P -1.381 -1.381 1.381", "P -1.381 1.381 -1.381", "P 1.381 1.381 1.381", "P 1.381 -1.381 -1.381", "Ga 0.015 -2.732 2.732", "Ga 0.015 2.732 -2.732", "Ga -2.732 0.015 2.732", "Ga -2.732 2.732 0.015", "Ga -0.015 -2.732 -2.732", "Ga 2.732 0.015 -2.732", "Ga 2.732 -2.732 0.015", "Ga -2.732 -0.015 -2.732", "Ga -2.732 -2.732 -0.015", "Ga 2.732 2.732 -0.015", "Ga 2.732 -0.015 2.732", "Ga -0.015 2.732 2.732"]}, "lattice_strain": {"method": "r²SCAN in VASP 6.6.1 (our patched build): the doped cell's stress, less the undoped cell's and corrected for the plane waves' cutoff and the forces left on its atoms, over the host's stiffness. This is the strain that would free the cell, to first order, averaged over the dopant's orientations. It includes the free carriers' own effect. The bands below are at the undoped lattice, and the gap's further change is the undoped host's under this strain, in r²SCAN.", "known_error": "Against measured lattices, for 17 dopants in Si, Ge, diamond, GaAs, GaSb and two oxides, the median error in the strain over the dopants' density was 0.25 Å³, or 9%, with every sign right, which passed our check. In those oxides, Nb's in SrTiO₃ was 1% too large, and Sn's in In₂O₃ 37% too small. It has no layered host. ", "mean_linear_strain_percent": 0.122, "linear_strain_over_the_dopants'_density_ang3": 0.79, "gap's_further_change_eV": 0.006}, "bands": {"method": "Each method is a self-consistent run in VASP 6.6.1 (our patched build) on the structure above, with a Gaussian smearing of 0.08 eV and no spin–orbit coupling. Our own script unfolds its orbitals by projecting them on the host's Bloch states. A doped cell's band edge is where most of the weight of the host's edge state has gone, so the dopant's own states may lie in the gap beyond it. Where the dopant splits degenerate states, an edge or valley is the mean of those that fold onto one k-point of the cell. Changes are from the same cell with no dopant, and an edge's own shift is against the mean potential at the cores of the host's atoms beyond the dopant's neighbours. A share on an atom is that of the weight within all the atoms' spheres. Carriers count as free where over half of their orbital (or 35%, if that gives a whole number of them) lies on the host's few states nearest the edge, or nearly all on its nearest dozen, and the edge itself holds some. Two filled orbitals that share one such state evenly count as one. The plane waves reach 430 eV, with the PAW files Ga_d_GW, Ge_d_GW and P_GW. The undoped host's Fermi surface for that many carriers comes from fine k-meshes of its primitive cell, in the same method, at 0 K, and gives the rigid bands' values. The unfolded band's shift and slope at 4 pairs of k-points then give the values with the dopant, and those with the same carriers in a uniform background in its place. Those points lie away from the array's Bragg planes, on HSE06's surface for the nearest of 0.5, 1, 2 or 3 carriers in the cell. An ordered array also slows an orbital just by mixing in the host's states that it folds nearby, as a random alloy wouldn't. So the slope is divided by that which the same mixture of up to 14 of the nearest would have in the rigid bands. The Fermi level and the edges keep the array's repulsion between those states, except among nearly level ones, whose mean is taken. The optical mass is ne²/ε₀ωp², with ωp unscreened, so a measured plasma edge lies lower by about √ε∞. It has no enhancement by phonons. None of these functionals has the carriers' dynamical screening, which narrows a real doped crystal's gap, and only the hybrid has part of their exchange. Levels are from the doped cell's valence edge, and their ranges are over the k-points that were run. The dopant's own are the states with over a quarter of their weight on it, within the energies that were looked at. For these levels, an edge that isn't well defined is taken as the undoped cell's, aligned by the potential at the cores, or, in a cell with no free carriers or partly filled band, as its lowest empty level, if that is higher.", "known_error": "The masses missed our check against measured plasma energies: for 10 pairs of host and dopant, HSE06's median error was 32%, and the meta-GGAs' 19 to 34%. In HSE06, Mo in In₂O₃ got no mass, and counts as a miss. P in Ge was within 1%, Sn in In₂O₃ about 10% too light, C in GaAs 45% too heavy, and Nb in SrTiO₃ 65% too light. Two labs' masses for Al in ZnO themselves differ by a factor of 1.8. The rise of the absorption edge, or of the Fermi level over the valence edge, missed our check: for 10 donors in oxides and GaN, HSE06's was always above the measured one, by a median of 0.24 eV, or 82%, and the meta-GGAs' by 0.23 to 0.29 eV. It had the right order in 39 of the 41 pairs of one lab's samples that differ by over 0.05 eV. The gap's narrowing by carriers missed our check: for Si in β-Ga₂O₃ and Zn in GaAs, HSE06 gave only about 12% of that inferred from measurements, and the meta-GGAs about 5%. Which of a dopant's carriers are bound, and its own levels, weren't checked against measurements, and one dopant in a cell can't be a mixture of charge states. Mo on 6.25% of In₂O₃'s In sites has no free electrons here in HSE06, though measured Mo-doped films have 2 to 5×10²⁰ cm⁻³. In our tests on F in ZnO and Al in Si, a cutoff of 620 eV with finer grids moved the meta-GGAs' change of gap, Fermi level and mass by at most 1%. For Al in 54 atoms of Si, a finer k-mesh moved HSE06's by 3%, 1% and under 1%. The array's shape matters. For 147 dopants in two shapes of cell, scaled to one concentration, r²SCAN's change of gap differed by a median of 0.012 eV (28% of it), and for one in ten by over 0.04 eV, or more than its own size. Between two shapes of cell, for 120 donors and acceptors in r²SCAN, the dopant's effect on the Fermi level differed by a median of 0.006 eV (2% of its depth), and for one in ten by over 0.04 eV (9%). Its effect on the mass differed by under 4% of the mass for nine in ten. ", "HSE06, a screened hybrid": {"k_mesh": "2×2×2, shifted off Γ", "spin": "It was started with a moment, and the array's moments are all parallel. An edge's level is the two spins' mean.", "outcome": "The dopant mixes so strongly with the host's conduction band that its electrons are neither clearly free nor clearly bound, so they are given no number, Fermi level or mass.", "moment_bohr_magnetons": {"in_the_dopant's_sphere": 0.1, "in_its_neighbours'": 0.14}, "undoped_gap_eV": 2.263, "conduction_edge": {"note": "It isn't well defined, since the dopant spreads its weight over levels that lie well apart.", "split_in_the_majority_spin_between": [{"shift_eV": -0.313, "weight_percent": 65}, {"shift_eV": 0.038, "weight_percent": 30}]}, "valence_edge": {"shift_eV": -0.069, "weight_kept_percent": 99, "on_the_dopant_percent": 1.0, "minority_spin_over_majority_eV": 0.017}, "gap_between_the_cell's_filled_and_empty_bands_at_the_k_points_run_eV": -0.323, "next_valleys": [{"band": "conduction", "at": "L", "from_the_edge_when_undoped_eV": 0.238, "change_eV": null}, {"band": "conduction", "at": "Γ", "from_the_edge_when_undoped_eV": 0.505, "change_eV": null}], "impurity_bands_in_the_gap": [{"spin": "majority", "range_at_its_few_k_points_eV": [1.69, 2.29], "on_the_dopant_percent": 19, "on_its_neighbours_percent": 27, "can_hold_electrons": 1}], "energies_looked_at_eV": [-0.8, 5.2], "notes": ["The cell's own gap is negative, as its filled and empty bands overlap.", "Its k-mesh is too coarse to give a wide band's mean level or filling, and may part one such band into several entries."]}, "r²SCAN, a meta-GGA": {"k_mesh": "6×6×6, shifted off Γ", "spin": "It was started with a moment, and lost it.", "outcome": "Each dopant gives 1 free electron to the host's conduction band, or 1.5×10²¹ cm⁻³.", "undoped_gap_eV": 1.848, "gap_change_eV": -0.11, "conduction_edge": {"shift_eV": -0.178, "weight_kept_percent": 80, "on_the_dopant_percent": 14.0, "split_between": [{"shift_eV": -0.178, "weight_percent": 80}, {"shift_eV": 0.157, "weight_percent": 17}]}, "valence_edge": {"shift_eV": -0.068, "weight_kept_percent": 99, "on_the_dopant_percent": 1.0}, "next_valleys": [{"band": "conduction", "at": "L", "from_the_edge_when_undoped_eV": 0.186, "change_eV": -0.005}, {"band": "conduction", "at": "Γ", "from_the_edge_when_undoped_eV": 0.485, "change_eV": 0.07}], "free_electrons": {"with_the_dopant": {"fermi_level_above_the_conduction_edge_eV": 0.189, "fermi_level_above_the_valence_edge_eV": 1.927, "optical_mass_in_electron_masses": 0.431, "unscreened_plasma_energy_eV": 2.22}, "undoped_in_a_uniform_background": {"gap_change_eV": -0.019, "fermi_level_above_the_conduction_edge_eV": 0.313, "optical_mass_in_electron_masses": 0.399, "unscreened_plasma_energy_eV": 2.31}, "undoped_with_rigid_bands": {"fermi_level_above_the_conduction_edge_eV": 0.309, "optical_mass_in_electron_masses": 0.4, "unscreened_plasma_energy_eV": 2.31, "states_at_the_fermi_level_per_eV_cm3": 9.7e+21}, "rigid_bands'_change_with_spin_orbit_coupling": {"fermi_level's_depth_eV": 0.0, "optical_mass_percent": 0}}, "band_at_the_fermi_surface": {"slope_over_the_undoped_band's": 0.93, "at_each_pair_of_k_points": [0.97, 0.88, 0.94, 0.93], "with_only_the_seven_nearest_put_down_to_the_array": 0.8, "with_the_array's_own_slowing": 0.63, "weight_kept_percent": 53, "on_the_dopant_percent": 19.0, "mostly_in_its_shell": "s", "on_the_replaced_atom_when_undoped_percent": 3.8}, "notes": ["It may also have a state with a moment, as another method does. Their energies weren't compared.", "The mass with the dopant is rough, and may change much with the cell, since the band keeps only 53% of its weight at the sampled k-points."]}, "TASK, a meta-GGA made for band gaps": {"k_mesh": "6×6×6, shifted off Γ", "spin": "It was started with a moment, and the array's moments are all parallel. An edge's level is the two spins' mean.", "outcome": "The dopant mixes so strongly with the host's conduction band that its electrons are neither clearly free nor clearly bound, so they are given no number, Fermi level or mass.", "moment_bohr_magnetons": {"cell": 0.62, "in_the_dopant's_sphere": 0.12, "in_its_neighbours'": 0.18}, "undoped_gap_eV": 2.369, "conduction_edge": {"note": "It isn't well defined, since the dopant spreads its weight over levels that lie well apart.", "split_in_the_majority_spin_between": [{"shift_eV": -0.353, "weight_percent": 49}, {"shift_eV": 0.061, "weight_percent": 49}]}, "valence_edge": {"shift_eV": -0.068, "weight_kept_percent": 99, "on_the_dopant_percent": 1.0, "minority_spin_over_majority_eV": 0.025}, "next_valleys": [{"band": "conduction", "at": "L", "from_the_edge_when_undoped_eV": 0.239, "change_eV": null}, {"band": "conduction", "at": "Γ", "from_the_edge_when_undoped_eV": 0.808, "change_eV": null}], "impurity_bands_in_the_gap": [{"spin": "majority", "mean_eV": 2.23, "range_eV": [1.77, 2.38], "filled_percent": 81, "on_the_dopant_percent": 26, "on_its_neighbours_percent": 38, "can_hold_electrons": 1}], "energies_looked_at_eV": [-0.8, 5.3]}, "LAK, a meta-GGA made for gaps and bonding": {"k_mesh": "6×6×6, shifted off Γ", "spin": "It was started with a moment, and the array's moments are all parallel. An edge's level is the two spins' mean.", "outcome": "The dopant mixes so strongly with the host's conduction band that its electrons are neither clearly free nor clearly bound, so they are given no number, Fermi level or mass.", "moment_bohr_magnetons": {"cell": 0.61, "in_the_dopant's_sphere": 0.12, "in_its_neighbours'": 0.16}, "undoped_gap_eV": 2.241, "conduction_edge": {"note": "It isn't well defined, since the dopant spreads its weight over levels that lie well apart.", "split_in_the_majority_spin_between": [{"shift_eV": -0.257, "weight_percent": 60}, {"shift_eV": 0.081, "weight_percent": 38}]}, "valence_edge": {"shift_eV": -0.064, "weight_kept_percent": 99, "on_the_dopant_percent": 1.0, "minority_spin_over_majority_eV": 0.02}, "next_valleys": [{"band": "conduction", "at": "L", "from_the_edge_when_undoped_eV": 0.234, "change_eV": null}, {"band": "conduction", "at": "Γ", "from_the_edge_when_undoped_eV": 0.657, "change_eV": null}], "impurity_bands_in_the_gap": [{"spin": "majority", "mean_eV": 2.19, "range_eV": [1.74, 2.34], "filled_percent": 80, "on_the_dopant_percent": 25, "on_its_neighbours_percent": 37, "can_hold_electrons": 1}], "energies_looked_at_eV": [-0.7, 5.1]}}, "run_times": ["PBEsol relaxation of a doped cell in VASP, 6 runs (64 atoms): 207 to 436 s each on 8 vCPUs (AMD EPYC, Intel Xeon).", "r²SCAN relaxation of a doped cell in VASP, 2 runs (64 atoms): 1,179 to 5,937 s each on 32 vCPUs (AMD EPYC, Intel Xeon).", "r²SCAN relaxation of a doped cell in VASP (32 atoms): 522 s on 8 vCPUs (AMD EPYC).", "r²SCAN bands of the doped cell in VASP (32 atoms): 536 s on 16 vCPUs (AMD EPYC).", "r²SCAN relaxation of a doped cell in VASP (32 atoms): 336 s on 16 vCPUs (AMD EPYC).", "r²SCAN stress of the doped cell in VASP (32 atoms): 1,498 s on 16 vCPUs (AMD EPYC).", "r²SCAN stress of the undoped cell in VASP (32 atoms): 496 s on 16 vCPUs (AMD EPYC).", "r²SCAN bands of the doped cell in VASP (32 atoms): 1,266 s on 32 vCPUs (Intel Xeon).", "r²SCAN bands of the undoped cell in VASP (32 atoms): 999 s on 16 vCPUs (Intel Xeon).", "r²SCAN bands of the undoped cell with carriers in a uniform background in VASP (32 atoms): 832 s on 16 vCPUs (Intel Xeon).", "TASK bands of the doped cell in VASP (32 atoms): 713 s on 32 vCPUs (AMD EPYC).", "TASK bands of the undoped cell in VASP (32 atoms): 582 s on 16 vCPUs (Intel Xeon).", "TASK bands of the undoped cell with carriers in a uniform background in VASP (32 atoms): 576 s on 16 vCPUs (Intel Xeon).", "LAK bands of the doped cell in VASP (32 atoms): 881 s on 32 vCPUs (Intel Xeon).", "LAK bands of the undoped cell in VASP (32 atoms): 615 s on 16 vCPUs (AMD EPYC).", "LAK bands of the undoped cell with carriers in a uniform background in VASP (32 atoms): 729 s on 16 vCPUs (AMD EPYC).", "HSE06 bands of the doped cell in VASP (32 atoms): 2,804 s on 32 vCPUs (AMD EPYC).", "HSE06 bands of the undoped cell in VASP (32 atoms): 2,128 s on 32 vCPUs (Intel Xeon).", "HSE06 bands of the undoped cell with carriers in a uniform background in VASP (32 atoms): 1,823 s on 32 vCPUs (Intel Xeon)."]}